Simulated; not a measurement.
{"formula": "Nb5MoSn2", "space_group": "P-4m2", "property": "surface energy and work function", "of": {"face": "(1 0 0)", "terminations": ["half a plane of Nb, with NbMoSn at 1.30 Å beneath it as cut", "half a plane of Nb, with Nb2Sn at 1.32 Å beneath it as cut"]}, "method": {"name": "r²SCAN on a slab", "program": "dft", "known_error": "In our r²SCAN tests, work functions were 0.2 eV too low on average and up to 0.7 (37 faces of 16 crystals), and five elements' mean surface energies within 21% of measurement; compounds' are untested."}, "notes": ["The surface stress is rough: in our test on one face of a metal, it went from 0.8 to 1.9 N/m with the mesh and the thickness.", "The cut leaves half of one plane on each side, and a face that ends in a whole plane can have very different values.", "The cut breaks 21.6 Nb–Nb (2.61 to 3.25 Å), 18.0 Nb–Sn (2.94 to 2.95 Å), 10.8 Nb–Mo (3.21 Å) and 3.6 Mo–Sn (2.94 Å) bonds per nm², for the two new faces together.", "The slab's two sides differ, so its energy and stress are their means, and any pair of numbers is in the order of the terminations.", "The slab is bare and stoichiometric. A learned potential (PET-OMat) chose its cut and starting positions, from which r²SCAN relaxed it, with its middle held. A reconstruction may have been missed, and no other thickness was tried.", "The values leave out spin–orbit coupling."], "structure": {"cell": {"a": 5.256, "c": 5.281}, "sites": [["Nb", "1a", 0, 0, 0], ["Nb", "4k", 0.2481, 0.5, 0.2517], ["Mo", "1d", 0, 0, 0.5], ["Sn", "2g", 0, 0.5, 0.7499]], "relaxed_in": "r²SCAN", "starting_structure": "a guess, made by putting other elements into another crystal's structure, and relaxing or resizing it with learned potentials", "slab": {"atoms": 48, "thickness_A": 15.8, "surface_cell": {"a": 7.45, "b": 7.45, "gamma": 89.7}}}, "values": {"mean_surface_energy_J_per_m2": 2.16, "work_function_eV": [3.93, 3.86], "mean_tensile_surface_stress_averaged_over_directions_N_per_m": 2.8, "outer_atoms_move_out_from_slab_middle_A": [{"Nb": -0.19}, {"Nb": -0.17}]}, "ground_state": {"method": "r²SCAN", "program": "dft", "energy_above_hull_meV_per_atom": 0, "magnetic_order": "none"}, "notes_on_the_results": {"notes": ["Another cut of this face gives 2.21 J/m², as the mean of its two sides.", "Another cut of this face gives 2.28 J/m²."]}, "run_times": {"this_property": ["The learned potential PET-OMat, first guess at the structure, which DFT may not use (8 atoms): 10 s on 4 vCPUs (AMD EPYC).", "The learned potential PET-OMat, screening and relaxations of candidate slabs, 3 runs (at most 112 atoms): from 49 s (1 face) to 2.1 min (12 faces) on 16 vCPUs, summing to 4.0 min.", "r²SCAN relaxation in a fixed cell, 8 runs (cell with vacuum): from 28 s (24 atoms, 49 k-points, 6 steps) to 2.2 min (48 atoms, 28 k-points, 8 steps) on 16 vCPUs, summing to 7.6 min.", "r²SCAN single point, 11 runs: from 19 s (16 atoms, 832 k-points) to 3.5 min (48 atoms, 66 k-points, cell with vacuum) on 16 vCPUs, summing to 13 min.", "r²SCAN single point, 3 runs (8 atoms): from 41 s (1,573 k-points) to 1.9 min (1,584 k-points) on 4 vCPUs (Intel Xeon), summing to 3.9 min.", "Together these used 6.7 vCPU-hours.", "These runs were for 8 cuts of its faces together."]}}